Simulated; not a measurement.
{"material": "amorphous AlTaO₄ on GaAs", "family": "amorphous insulators on silicon, germanium and other cubic channels", "design": {"channel": "GaAs", "host": "Al", "guest": "Ta", "share": 0.5, "nitrogen": 0}, "what": "one cell of amorphous AlTaO₄", "formula": "Al18Ta18O72", "method": "Quenched from the melt with the learned potential PET-MAD, which also gave the vibrations, and relaxed with its cell in r²SCAN (our DFT code). The gap with vibrations is from one snapshot, so its difference from the gap at rest is noisy. A gap is at Γ. It passes over one filled level for every 20 anions, and up to as many empty ones that are spread over fewer than ten atoms. The optical permittivity is from r²SCAN in VASP.", "check_against_measurements": {"summary": "This method failed its check, against internal photoemission from one group on 12 channels and photoemission from seven groups on silicon. Between channels, a change in the insulator's conduction edge over the channel's valence edge was 0.68 eV off (root mean square), where 0.5 was allowed and predicting no change gives 0.70. A change of insulator was 0.69 eV off for electrons, against 0.64, and 0.87 for holes, against 0.92. Without silica, both were about twice as far off as predicting no change. Against internal photoemission, the conduction edges of insulators other than silica lay 0.5 eV too low on silicon, on average, and 0.5 eV too high on germanium. Barriers for holes were 0.7 eV too high on average, and Al₂O₃'s and HfO₂'s on silicon 0.9 to 2.3 eV too high. Nine of the alloy channels weren't compared, SiGe among them. The channel's gap, which the barrier for electrons subtracts, is unchecked, as are the density, the permittivity and the bonds.", "properties": {}}, "caveats": ["By our own rule, a cell is partly crystallised if its cations' strongest Bragg peak is over half a perfect crystal's. Glassy ones have 0.15 to 0.4 of it, and some lie between.", "The hybrid's gaps of these glasses can miss those of real films by about 2 eV either way. Silica's is 9.9 eV against a measured 8.9 (Afanas'ev and Stesmans, 2000)."], "quench_ps": 13.8, "partly_crystallised": false, "density_g_cm3": 5.367, "optical_permittivity_zz": 3.263, "gap_ev": {"r2scan": 4.123, "hse06": 5.279, "dielectric_dependent_pbe0": 6.609, "dielectric_dependent_pbe0_with_vibrations": 6.359}, "cations": {"Al": {"anions_around": 4.333, "median_bond_angstrom": 1.781}, "Ta": {"anions_around": 5.667, "median_bond_angstrom": 1.963}}, "largest_force_left_ev_angstrom": 0.033, "structure_from_learned_potential": {"lattice_angstrom": [[11.479, 0.0, 0.0], [0.0, 11.479, 0.0], [0.0, 0.0, 11.479]], "sites_fractional": [["Ta", 0.7658, 0.6503, 0.4781], ["Al", 0.4887, 0.7456, 0.4401], ["Ta", 0.9034, 0.8324, 0.6779], ["O", 0.2657, 0.0104, 0.3197], ["Al", 0.0537, 0.0078, 0.5383], ["O", 0.2409, 0.5003, 0.2255], ["Al", 0.1453, 0.2455, 0.0461], ["O", 0.4691, 0.6776, 0.8251], ["O", 0.4335, 0.1585, 0.426], ["O", 0.1114, 0.3862, 0.0888], ["O", 0.24, 0.6923, 0.7588], ["Ta", 0.8378, 0.5184, 0.2417], ["O", 0.5236, 0.3202, 0.5879], ["O", 0.927, 0.9088, 0.5171], ["O", 0.7596, 0.509, 0.3831], ["O", 0.7787, 0.7506, 0.6105], ["O", 0.8686, 0.3397, 0.2514], ["O", 0.4205, 0.8858, 0.4151], ["Al", 0.6528, 0.5538, 0.0689], ["Ta", 0.097, 0.5397, 0.1388], ["Al", 0.2606, 0.9109, 0.4537], ["Al", 0.1523, 0.3874, 0.5438], ["O", 0.4688, 0.2567, 0.0752], ["O", 0.1533, 0.7006, 0.1666], ["Ta", 0.0178, 0.1103, 0.7909], ["O", 0.4128, 0.0574, 0.9256], ["O", 0.6001, 0.0912, 0.8058], ["Al", 0.1574, 0.7885, 0.6675], ["Ta", 0.227, 0.8129, 0.0676], ["O", 0.3302, 0.9305, 0.0947], ["O", 0.002, 0.5359, 0.2758], ["O", 0.9722, 0.0058, 0.9084], ["O", 0.31, 0.4776, 0.8964], ["O", 0.9273, 0.5345, 0.0788], ["O", 0.2718, 0.8045, 0.5677], ["Ta", 0.3171, 0.5228, 0.3648], ["O", 0.0374, 0.7279, 0.586], ["Ta", 0.5997, 0.235, 0.7023], ["O", 0.5769, 0.7008, 0.0593], ["Ta", 0.4061, 0.7757, 0.7119], ["Ta", 0.7751, 0.0258, 0.2723], ["O", 0.0626, 0.9178, 0.6964], ["O", 0.93, 0.9835, 0.2552], ["O", 0.9148, 0.4596, 0.8412], ["O", 0.7242, 0.341, 0.7205], ["Ta", 0.9164, 0.6058, 0.9218], ["Ta", 0.4168, 0.3617, 0.9528], ["O", 0.043, 0.4104, 0.6454], ["O", 0.3297, 0.915, 0.7607], ["O", 0.3196, 0.6856, 0.9988], ["O", 0.2116, 0.0289, 0.5485], ["Ta", 0.1103, 0.0337, 0.2557], ["O", 0.4043, 0.6568, 0.3505], ["O", 0.7217, 0.8931, 0.1775], ["O", 0.8752, 0.2984, 0.5249], ["O", 0.6915, 0.1372, 0.6044], ["O", 0.8983, 0.7812, 0.0228], ["O", 0.0541, 0.1013, 0.4083], ["O", 0.8326, 0.1313, 0.3998], ["O", 0.0335, 0.1861, 0.2151], ["O", 0.4172, 0.1289, 0.6775], ["Al", 0.2315, 0.6073, 0.8858], ["O", 0.8084, 0.945, 0.7421], ["O", 0.7377, 0.1491, 0.1802], ["Al", 0.2707, 0.139, 0.6388], ["Ta", 0.7288, 0.7874, 0.057], ["Al", 0.006, 0.8906, 0.9978], ["O", 0.6361, 0.719, 0.4134], ["O", 0.5019, 0.3121, 0.8314], ["O", 0.0804, 0.3404, 0.4146], ["O", 0.6889, 0.8809, 0.9351], ["O", 0.0426, 0.2227, 0.9354], ["O", 0.5397, 0.8913, 0.7385], ["Al", 0.6673, 0.9537, 0.8005], ["Ta", 0.9679, 0.2456, 0.3565], ["Al", 0.4654, 0.6445, 0.9698], ["O", 0.9339, 0.7184, 0.8015], ["O", 0.9621, 0.1022, 0.6227], ["O", 0.9127, 0.2427, 0.7705], ["O", 0.1151, 0.8775, 0.3935], ["O", 0.5145, 0.4998, 0.0097], ["O", 0.2222, 0.5152, 0.4946], ["O", 0.0925, 0.9228, 0.1272], ["O", 0.0938, 0.5929, 0.9587], ["O", 0.2098, 0.1258, 0.1284], ["O", 0.4813, 0.7104, 0.5847], ["Al", 0.8294, 0.1504, 0.5539], ["Al", 0.767, 0.2922, 0.1361], ["Al", 0.4478, 0.0189, 0.7801], ["Ta", 0.3723, 0.1138, 0.0642], ["O", 0.2842, 0.2523, 0.9737], ["O", 0.4102, 0.3956, 0.3864], ["O", 0.4785, 0.0657, 0.1881], ["O", 0.7506, 0.6443, 0.176], ["O", 0.267, 0.2811, 0.5661], ["O", 0.8092, 0.2917, 0.9974], ["Al", 0.92, 0.3133, 0.9078], ["Al", 0.0025, 0.7898, 0.4483], ["O", 0.1345, 0.8289, 0.9369], ["O", 0.8192, 0.5321, 0.5975], ["Al", 0.4096, 0.2911, 0.4976], ["O", 0.7527, 0.6127, 0.9558], ["Ta", 0.4726, 0.0305, 0.3436], ["Ta", 0.8785, 0.397, 0.6606], ["O", 0.631, 0.005, 0.3678], ["O", 0.1694, 0.1399, 0.7541], ["O", 0.8888, 0.7064, 0.3884], ["O", 0.705, 0.4342, 0.1512]]}, "structure_after_r2scan": {"lattice_angstrom": [[11.131, -0.133, -0.102], [-0.133, 11.47, 0.302], [-0.102, 0.302, 11.871]], "sites_fractional": [["Ta", 0.7748, 0.6473, 0.4794], ["Al", 0.4933, 0.7493, 0.4454], ["Ta", 0.9038, 0.8328, 0.6804], ["O", 0.2807, 0.0187, 0.3296], ["Al", 0.0476, 0.0297, 0.5377], ["O", 0.2517, 0.4975, 0.2157], ["Al", 0.1371, 0.235, 0.0591], ["O", 0.4759, 0.6696, 0.8196], ["O", 0.4478, 0.1684, 0.4258], ["O", 0.1101, 0.3792, 0.0936], ["O", 0.2409, 0.6997, 0.7637], ["Ta", 0.8366, 0.5076, 0.238], ["O", 0.52, 0.325, 0.5883], ["O", 0.9379, 0.9181, 0.5186], ["O", 0.7729, 0.5136, 0.3799], ["O", 0.7833, 0.7562, 0.6014], ["O", 0.8684, 0.3321, 0.2378], ["O", 0.4278, 0.891, 0.4275], ["Al", 0.652, 0.5491, 0.0676], ["Ta", 0.0992, 0.533, 0.1329], ["Al", 0.2674, 0.915, 0.4624], ["Al", 0.1405, 0.3827, 0.5314], ["O", 0.4933, 0.2444, 0.0477], ["O", 0.1619, 0.6941, 0.1628], ["Ta", 0.0132, 0.1056, 0.7884], ["O", 0.3949, 0.047, 0.9251], ["O", 0.5939, 0.0892, 0.8134], ["Al", 0.1769, 0.8323, 0.6949], ["Ta", 0.2368, 0.8087, 0.0674], ["O", 0.3432, 0.9226, 0.1094], ["O", 0.0051, 0.5306, 0.2676], ["O", 0.9669, 0.0083, 0.9142], ["O", 0.3065, 0.4814, 0.8994], ["O", 0.9238, 0.5299, 0.0768], ["O", 0.2789, 0.8137, 0.5791], ["Ta", 0.3147, 0.5296, 0.3563], ["O", 0.0513, 0.7572, 0.6117], ["Ta", 0.5899, 0.2321, 0.7031], ["O", 0.5734, 0.6941, 0.0546], ["Ta", 0.4123, 0.7715, 0.7081], ["Ta", 0.7704, 0.0133, 0.2702], ["O", 0.0557, 0.9417, 0.7147], ["O", 0.9325, 0.9793, 0.2656], ["O", 0.9166, 0.4562, 0.843], ["O", 0.7155, 0.3381, 0.733], ["Ta", 0.9118, 0.5964, 0.9199], ["Ta", 0.4168, 0.3591, 0.9434], ["O", 0.0392, 0.4035, 0.637], ["O", 0.3145, 0.9087, 0.7591], ["O", 0.3234, 0.6887, 0.9912], ["O", 0.2085, 0.03, 0.5536], ["Ta", 0.119, 0.019, 0.2555], ["O", 0.3983, 0.6701, 0.3575], ["O", 0.721, 0.8914, 0.1709], ["O", 0.8401, 0.311, 0.5344], ["O", 0.6801, 0.1361, 0.6093], ["O", 0.898, 0.7792, 0.0252], ["O", 0.0653, 0.0962, 0.3965], ["O", 0.8336, 0.1357, 0.3987], ["O", 0.042, 0.1763, 0.2008], ["O", 0.4141, 0.1271, 0.6807], ["Al", 0.2294, 0.6114, 0.8857], ["O", 0.8092, 0.9494, 0.7385], ["O", 0.7408, 0.1425, 0.1809], ["Al", 0.2663, 0.1447, 0.6377], ["Ta", 0.7282, 0.7862, 0.0561], ["Al", 0.0074, 0.8918, 0.0017], ["O", 0.6411, 0.718, 0.4128], ["O", 0.4812, 0.3132, 0.8166], ["O", 0.0604, 0.3292, 0.4129], ["O", 0.6871, 0.8804, 0.9334], ["O", 0.0446, 0.2186, 0.9381], ["O", 0.5339, 0.8948, 0.7416], ["Al", 0.6689, 0.9577, 0.8015], ["Ta", 0.9687, 0.2288, 0.3345], ["Al", 0.4659, 0.6361, 0.9608], ["O", 0.9244, 0.7194, 0.8057], ["O", 0.9584, 0.1205, 0.6139], ["O", 0.9085, 0.239, 0.7729], ["O", 0.1308, 0.8713, 0.3862], ["O", 0.5163, 0.4924, 0.0028], ["O", 0.2072, 0.5117, 0.4724], ["O", 0.0931, 0.9157, 0.1318], ["O", 0.0932, 0.5948, 0.9613], ["O", 0.2193, 0.1124, 0.1321], ["O", 0.4874, 0.7096, 0.5877], ["Al", 0.8161, 0.1592, 0.5471], ["Al", 0.7584, 0.2875, 0.1276], ["Al", 0.4361, 0.0149, 0.7866], ["Ta", 0.38, 0.1101, 0.0603], ["O", 0.2838, 0.251, 0.9885], ["O", 0.4165, 0.4093, 0.3859], ["O", 0.4811, 0.0785, 0.1953], ["O", 0.7502, 0.6371, 0.1703], ["O", 0.2632, 0.2805, 0.5528], ["O", 0.8048, 0.292, 0.9951], ["Al", 0.9185, 0.3048, 0.9057], ["Al", 0.0182, 0.7992, 0.467], ["O", 0.1386, 0.8392, 0.9422], ["O", 0.8118, 0.5354, 0.6037], ["Al", 0.412, 0.2972, 0.49], ["O", 0.7471, 0.6078, 0.9535], ["Ta", 0.4686, 0.0399, 0.3462], ["Ta", 0.87, 0.3925, 0.661], ["O", 0.6341, 0.9967, 0.3677], ["O", 0.1675, 0.1498, 0.7509], ["O", 0.91, 0.7086, 0.4082], ["O", 0.6963, 0.4256, 0.1513]]}, "run_times": ["r²SCAN and HSE06 on the channel's crystal in our DFT code (8 atoms): 46 s on 16 vCPUs (Intel Xeon).", "melt, quench and vibrations of the glass with PET-MAD, 6 runs (108 atoms): 1,697 to 1,790 s each on 4 vCPUs (AMD EPYC).", "r²SCAN relaxation of the glass in our DFT code, 6 runs (108 atoms): 125 to 575 s each on 16 vCPUs (AMD EPYC).", "levels of the glass in our DFT code, once with HSE06 and twice with dielectric-dependent PBE0, 6 runs (108 atoms): 189 to 618 s each on 16 vCPUs (AMD EPYC, Intel Xeon).", "melt and quench of the insulator on the channel with PET-MAD, 10 runs (238 atoms): 614 to 1,431 s each on 16 vCPUs (AMD EPYC, Intel Xeon).", "r²SCAN relaxation of the stack in our DFT code, 10 runs (238 atoms): 242 to 661 s each on 16 vCPUs (AMD EPYC, Intel Xeon)."]}